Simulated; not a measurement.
{"formula": "HoMo6S8", "space_group": "R-3", "property": "plasma frequency and Fermi velocity", "method": {"name": "r²SCAN", "program": "Our DFT code and BoltzTraP2 26.3.1", "known_error": "In our tests on 28 metals, its plasma frequencies missed the measured ones by 13% in the median and were mostly too high, most of all in the magnets Fe and FeSn, at 1.7 and 2.6 times the measured."}, "notes": ["BoltzTraP2 interpolated the bands from 342 irreducible k-points. The sums over the Fermi surface are at 300 K, without spin–orbit coupling. The plasma frequency is Drude's, unscreened. All electrons are taken to have one mean free path λ, which isn't calculated. Correlations that make electrons heavier are left out.", "The remaining notes are on the crystal's structure and ground state.", "Ho is calculated as trivalent, with its 4f electrons held in the core, so their moment and levels are left out. Its PAW file is pslibrary's, regenerated with an added f projector that was set by agreement with VASP."], "structure": {"cell": {"a": 9.121, "c": 11.3}, "sites": [["Ho", "3a", 0, 0, 0], ["Mo", "18f", 0.0182, 0.1758, 0.4022], ["S", "6c", 0, 0, 0.2377], ["S", "18f", 0.0027, 0.6219, 0.7488]], "relaxed_in": "r²SCAN", "starting_structure": "a measured one from the Crystallography Open Database"}, "values": {"plasma_frequency_eV": 1.49, "rms_fermi_velocity_1e5_m_per_s": 2.07, "resistivity_times_mean_free_path_1e-16_ohm_m2": 47.0, "lowest_plasma_frequency_eV": 1.03, "highest_plasma_frequency_eV": 2.13, "resistivity_times_mean_free_path_along_best_axis_1e-16_ohm_m2": 22.9, "resistivity_times_mean_free_path_along_worst_axis_1e-16_ohm_m2": 99.3}, "ground_state": {"method": "r²SCAN", "program": "our DFT code", "energy_above_hull_meV_per_atom": 0, "magnetic_order_without_4f_moments": "none"}, "notes_on_the_results": {"notes": ["The plasma frequency is 1.03 eV in the ab plane and 2.13 along c, with a root mean square of 1.49. On their own k-mesh, these sums have 0.36 states per eV and atom at the Fermi level.", "The resistivity times λ is 99.3 × 10⁻¹⁶ Ω m² in the ab plane and 22.9 along c, with a harmonic mean of 47.0.", "The remaining notes are on the crystal's structure and ground state.", "The ground state's Fermi level lies about 0.2 eV below a gap of about 1.1 eV, with 1 hole between them for every 15 atoms."]}, "run_times": {"this_property": ["Our DFT code, r²SCAN single point with band energies, 5 runs (15 atoms, 196 k-points): from 11 s (bands at 46 k-points) to 26 s (bands at 342 k-points) on 16 vCPUs (AMD EPYC), summing to 1.7 min.", "BoltzTraP2, band interpolation and Boltzmann transport, 3 runs (15 atoms, 4 bands): from 2 s (148 irreducible k-points) to 3 s (342 irreducible k-points) on 4 vCPUs (AMD EPYC), summing to 8 s.", "Together these used 28 vCPU-minutes."]}}